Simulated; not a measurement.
{"formula": "ZnH2Se2O8", "space_group": "P2_1/c", "property": "Bader charges", "method": {"name": "r²SCAN, with Bader's analysis of the density", "program": "our DFT code", "known_error": "In our tests on over 100 crystals, our DFT code's and VASP's mean charges of an element differed by 0.01 e in the median, and by about 0.3 e at most, in perchlorates, where our DFT code's match a calculation with all the electrons."}, "notes": ["A Bader charge is not an oxidation state: in a salt it's usually smaller, and in an alloy it also counts how the atoms share the space.", "Our own script averages the atoms' charges, and gives any maximum of the density on a bond between two like atoms of a non-metal or metalloid to those atoms.", "The remaining notes are on the crystal's structure and ground state.", "The gap in r²SCAN is typically 20 to 30% too narrow, by our tests."], "structure": {"cell": {"a": 5.053, "b": 8.673, "c": 8.266, "beta": 118.89}, "sites": [["Zn", "2a", 0, 0, 0], ["H", "4e", 0.4277, 0.0092, 0.6429], ["Se", "4e", 0.3305, 0.6833, 0.2852], ["O", "4e", 0.0388, 0.6347, 0.3068], ["O", "4e", 0.3086, 0.5883, 0.0965], ["O", "4e", 0.3138, 0.6353, 0.7253], ["O", "4e", 0.3474, 0.1442, 0.0333]], "relaxed_in": "r²SCAN", "starting_structure": "a measured one from the Crystallography Open Database"}, "values": {"mean_charges_e": {"Zn": 1.49, "H": 0.66, "Se": 2.99, "O": -1.1}, "mean_basin_volumes_Å3": {"Zn": 8.6, "H": 1.6, "Se": 8.3, "O": 16.1}}, "ground_state": {"method": "r²SCAN", "program": "our DFT code", "energy_above_hull_meV_per_atom": 15, "magnetic_order": "none"}, "run_times": {"this_property": ["Our DFT code, r²SCAN single point with Bader charges (26 atoms, 120 k-points): 15 s on 16 vCPUs (AMD EPYC)."]}}